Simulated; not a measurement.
{"formula": "MgRh2O4", "space_group": "Fd-3m", "property": "surface energy and band edges", "of": {"face": "(1 1 1)", "termination": "half a plane of Rh, with Mg at 0.62 Å beneath it as cut"}, "method": {"name": "r²SCAN on a slab, with HSE06 for the band edges that are marked so", "program": "dft", "known_error": "In our tests on ten faces, ionisation energies were on average 0.4 eV off in HSE06 and 0.8 in r²SCAN, and up to 1.1 and 1.7 too low (MgO), and seven faces' affinities 0.3 and 0.4 eV off on average, and up to 0.9 and 1.2; the surface energy is untested."}, "notes": ["The band edges given are the crystal's own.", "The surface stress is rough: in our test on one face of a metal, it went from 0.8 to 1.9 N/m with the mesh and the thickness.", "The cut leaves half of one plane on each side, and a face that ends in a whole plane can have very different values.", "The cut breaks 9.5 Rh–O (2.05 Å) and 6.3 Mg–O (2.00 Å) bonds per nm², for the two new faces together.", "The slab is bare and stoichiometric. A learned potential (PET-OMat) chose its cut and starting positions, from which r²SCAN relaxed it, with its middle held. A reconstruction may have been missed.", "The remaining notes are on the crystal's structure and ground state.", "In our tests on compounds of Rh, Ir, Pd, Pt or Au with oxygen or a halogen, the gap in r²SCAN was typically 30 to 50% narrower than HSE06's, which may itself be too wide."], "caution": "Some of these results are doubtful; see the notes after them.", "structure": {"origin_choice": 2, "cell": {"a": 8.548}, "sites": [["Mg", "8a", 0.125, 0.125, 0.125], ["Rh", "16d", 0.5, 0.5, 0.5], ["O", "32e", 0.26, 0.26, 0.26]], "relaxed_in": "r²SCAN", "starting_structure": "a measured one from the Crystallography Open Database", "slab": {"atoms": 140, "thickness_A": 24.7, "surface_cell": {"a": 6.04, "b": 10.47, "gamma": 90.0}}}, "values": {"surface_energy_J_per_m2": 1.97, "ionisation_energy_eV": 3.86, "electron_affinity_eV": 2.28, "ionisation_energy_hse06_eV": 4.43, "electron_affinity_hse06_eV": 1.32, "work_function_eV": 3.5, "gap_at_face_eV": 0.0, "tensile_surface_stress_averaged_over_directions_N_per_m": -0.6, "outer_atoms_move_out_from_slab_middle_A": {"Rh": 0.06}}, "ground_state": {"method": "r²SCAN", "program": "dft", "energy_above_hull_meV_per_atom": 0, "magnetic_order": "none"}, "notes_on_the_results": {"notes": ["The face has states of its own at the Fermi level. Moments or a larger reconstruction could open a gap and lower the energy.", "HSE06 was run on a mesh that is coarse for a slab with no gap, so its band edges are less sure.", "HSE06 changes the step in potential across the face by 0.5 eV, far more than usual, so its band edges are less sure.", "Another cut of this face, which the learned potential puts about as low or lower, wasn't calculated to the end or failed a check.", "The remaining notes are on the crystal's structure and ground state.", "Learned potentials relaxed some other structures of this formula and put them higher, and DFT didn't calculate them, so one may still be lower."]}, "run_times": {"this_property": ["The learned potential PET-OMat, first guess at the structure, which DFT may not use (14 atoms): 10 s on 4 vCPUs (AMD EPYC).", "The learned potential PET-OMat, screening and relaxations of candidate slabs, 3 runs (at most 128 atoms): from 2.5 min (1 face) to 9.7 min (8 faces) on 16 vCPUs (AMD EPYC), summing to 15 min.", "r²SCAN single point, 19 runs: from 22 s (70 atoms, 16 k-points, cell with vacuum) to 7.9 min (140 atoms, 45 k-points, cell with vacuum) on 16 vCPUs (AMD EPYC), summing to 35 min.", "r²SCAN single point, 9 runs: from 12 s (14 atoms, 80 k-points) to 81 s (14 atoms, 1,296 k-points) on 4 vCPUs (AMD EPYC), summing to 6.1 min.", "r²SCAN relaxation in a fixed cell, 9 runs (cell with vacuum): from 59 s (56 atoms, 6 k-points, 9 steps) to 3.6 min (140 atoms, 9 k-points, 4 steps) on 16 vCPUs, summing to 18 min.", "r²SCAN single point with band energies, 4 runs (cell with vacuum): from 1.7 min (84 atoms, 20 k-points, bands at 16 k-points) to 6.1 min (140 atoms, 54 k-points, bands at 14 k-points) on 16 vCPUs (AMD EPYC), summing to 19 min.", "r²SCAN single point with band energies (14 atoms, 4×4×4 k-mesh, bands at 1 k-point): 8 s on 4 vCPUs (AMD EPYC).", "HSE06 single point (14 atoms, 4×4×4 k-mesh): 8 s on 16 vCPUs (AMD EPYC).", "HSE06 single point, 3 runs (84 atoms, cell with vacuum): from 28 min (4 k-points) to 85 min (8 k-points) on 32 vCPUs (AMD EPYC), summing to 2.4 h.", "HSE06 single point (56 atoms, 6 k-points, cell with vacuum): 19 min on 16 vCPUs (AMD EPYC).", "Together these used 104 vCPU-hours.", "These runs were for 6 cuts of its faces together."]}}